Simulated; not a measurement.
{"film": "amorphous In–Ga–Zn oxide (In:Ga:Zn = 1:3:2)", "defect": "a doubly ionised oxygen vacancy", "series": "Oxygen vacancies in whole cells of amorphous In–Ga–Zn oxides, from film to film", "method": "Plane-wave PAW DFT in our DFT code, at the one k-point (¼, ¼, ¼) and at the film's own fixed lattice. r²SCAN found the structures, with the middle of a smooth cutoff at 330 eV in the searches and then at 540 eV. HSE06, DD-PBE0 and HISS are single points at those structures, at 510 eV. DD-PBE0 has 1/ε∞ = 0.294 of exact exchange, by the film's calculated ε∞, and HISS is a double range-separated hybrid. An even number of electrons was relaxed without spin, and then tested for a lower magnetic state in r²SCAN, but not in the hybrids. \"HSE06, relaxed\" has each structure converged again in HSE06. The search alone was at the k-point (½, ½, ½). A site is named by the metals about its O in the perfect film. A vacancy's site is the O's place that is left over when all O are matched to those by the least movement. The vacancy was relaxed at every O, and again with each near O halfway into it. Further starts came from a learned potential, which relaxed nine hard shakes at every O, and annealed the 16 lowest sites for 16 ps at up to 900 K. The neutral vacancy was relaxed at every O and about the lowest ionised forms, with metals drawn together, but had no anneal of its own, which may raise the level. A neutral form counts only if it keeps its electrons, though one that gives them to the conduction band may lie lower. A minimum or a hop wasn't kept if its atoms that move over 0.5 Å (16 or more, for a neutral form) form a chain across the cell, and so join their own images. A glass can relax for good when it's disturbed. So at low or limiting minima the defect was undone and the film relaxed, and any gain of over 0.05 eV was added back there, and at each minimum that is nearer to that film than to the first. That test can miss a gain, so a low site may still owe some of its depth to one. It can also find a gain that a form hadn't taken, which puts that form too high. A vacancy's O was put back in its own place and in other holes, 24 of them for the lowest sites. Hops between those minima were then tried in rounds, the likeliest to carry the flow first, by nudged elastic bands, and each saddle was converged and relaxed down both sides. It gets the lesser of their gains, and lies no lower than either. A converged elastic band also joins its own ends, at its top, and a low one that failed to was run longer, with twice the images. A band can step over a narrow saddle or a gain, or pass through a minimum or a hop that spans the cell, and so may join its ends too low. A minimum's chain across the cell was counted from the first film. But once the search had ended, up to two refused minima of charge +2 were tested further, if they lay over 0.05 eV under the lowest and had no chain as counted from a film that had relaxed for good. Each was kept if it stayed that low after more tests for a gain, and also after allowing for its change against plain vacancies in a cell four times as large. A gain that those tests found was also added back at any kept minimum that is nearer to its film than to every earlier one. The long-range barrier is the top of the lowest way that was found from a site to its own periodic image, over the cell's lowest site, without the zero-point energy. The diffusivity D is that of one defect in equilibrium on the whole periodic network, as the mean of three axes. The search aims at the lowest way in any direction, so D is often that of one channel, which repeats from cell to cell. Rates are from harmonic transition-state theory with quantum modes and no thermal expansion, times Skodje and Truhlar's tunnelling factor for a parabolic barrier. A prefactor is one saddle's rate divided by exp(−barrier/kT), so it includes the zero-point energy, which the barrier leaves out. Every method's rate has r²SCAN's prefactor, in which any other mode within 15 cm⁻¹ of zero counts as 15. The modes are the whole cell's, at the search's settings. A site's share of the time includes its vibrations' free energy, and a rate from the lowest site counts only for that site's share. Only the sites and saddles that matter most were converged at 540 eV, and have their own hybrids and modes. The rest keep the search's energies, moved as those moved on average, though a hybrid can reorder them by a few tenths of an eV. A linear fit of ours, of the hybrids' energies to interatomic distances, then picked any further minima of charge +2 that a hybrid might put under the lowest, and up to three of those were converged too. One was passed over if it lay in another relaxed film, or if its own or a neighbour's undoing showed a gain in r²SCAN, or by that fit one of over half its depth in a hybrid. No value is the fit's. It also picked saddles to converge, where their assumed heights made a hybrid's way across seem too low or too high. A step's free energy is never taken as lower than that of either end. Where unconverged minima more than halved D in that way, the weightiest were converged too. A missed hop would make D too low, and a missed deeper site too high. A real film also has rarer and deeper sites than one cell, and other defects that trap, so fewer defects should move more slowly there. A formation energy has the Fermi level at the same method's conduction edge, with the atoms at rest, counts O from ½O₂ and H from ½H₂, and has Kumagai and Oba's correction for a charge's images, as the mean over the cell's converged structures at that charge. The level is the Fermi level at which the lowest forms that were found at the two charges tie, wherever they lie in the cell. It's counted from that edge, so one in the gap is negative. D is the vacancy's, as the net flow of O that it carries, and not a tracer's. D at the edge is for the Fermi level at the conduction edge, if the ionised vacancy freely becomes the cell's lowest neutral one, which is assumed not to move. That one's hops would raise it, and a lower neutral form would lower it. It leaves out the charge +1, and the change in vibrations between those two. In, Ga and Zn count as bonded to O within 2.65, 2.35 and 2.5 Å, and to H within 2.45, 2.2 and 2.25. A bond to O is broken or made if it passes that by 0.15 Å on both sides. Each quantity is over those cells that have it. Without the gains that were added back, r²SCAN's mean barrier in the search would be 1.67 eV and not 1.52.", "film's_making": "The film is modelled by 8 cubic, periodic and stoichiometric cells of 168 atoms, with no surface and no hydrogen of their own. A learned potential cooled each from a melt, at 10 K/ps from 1,900 to 700 K, at no pressure. r²SCAN relaxed the cells to zero pressure, though a cube keeps a shear stress of about 1 GPa, and aged them: it put a vacancy (neutral, and +2) or a proton at each O, or a hydride beside each metal atom, relaxed, undid that and relaxed again, and kept any form that was over 0.04 eV lower with no O–O or metal–metal bond. A wider search can still find lower ones. A sputtered or ALD film isn't made so, and its structure may differ.", "known_errors": {"sites": "In six cells of different compositions, r²SCAN's search for the ionised vacancy went on with more starts at every O, about 65% more hops and a longer anneal at 1,000 K, which lowered the lowest site in two, by 0.05 and 0.15 eV (2 and 10% of the long-range barrier). None of those cells was of lowered density. A minimum that is nearer to several relaxed films than to the first takes the greatest of their gains, which may be too much. At the search's own sites every method takes r²SCAN's gain, which the lowest has in about a third of the cells. Some of a site's depth in a hybrid may be a gain of the film's that r²SCAN lacks. The remaining tests were of defects at single sites in such films. Forms in five compositions were relaxed again in cells eight times as large, in r²SCAN at the lower cutoff and with no new search. Some bare vacancies then gave their electrons to the band, and fell by 0.4 to 1.5 eV (30% of r²SCAN's gap or more), so the small cell can hold forms that a film wouldn't. They were all three neutral ones whose filled level lay within 0.3 eV of the conduction edge, three of 13 from there to 0.7, and seven of nine at +1 within 0.6, but none of 13 deeper forms. With electrons kept at the defect, 39 levels moved by 0.05 eV (root mean square; 4% of that gap), and 81 formation energies by 0.06, but 20 others, in which more than five atoms move over 0.5 Å, by 0.18 (15%). At the same structures, 16 r²SCAN levels differed in VASP by 0.04 eV, and 40 formation energies by 0.07 (root mean squares; 3 and 5% of the gap). From each method's conduction edge, 29 levels lay on average 0.57 eV higher in r²SCAN than in the RPA with G₀W₀'s edge, and 0.40 higher in HSE06 (19 and 14% of G₀W₀'s gap). DD-PBE0's and HISS's differed from the RPA's by 2 and 5% of it (root mean squares), though their gaps are 17% wider.", "diffusion": "An ionised vacancy's change fills much of so small a cell, so one cell's figures are rough. In six cells of different compositions, r²SCAN's search went on with more starts at every O, about 65% more hops and a longer anneal at 1,000 K. That found a lower way across in three, by 0.10 to 0.32 eV, and moved the barrier by 0.13 eV (root mean square; 9%) and D at 300 °C by 0.9 of a decade. In 12 cells the lowest site and the two weightiest saddles were converged again in a cell eight times as large, in r²SCAN at the lower cutoff and with no new search. The heights of 19 saddles moved by 0.27 eV (root mean square; 19% of the mean barrier), and by up to 0.8, while 5 didn't converge. None of those cells was of lowered density. A minimum that is nearer to several relaxed films than to the first takes the greatest of their gains, which may be too much. At the search's own sites every method takes r²SCAN's gain, which the lowest has in about a third of the cells. Some of a site's depth in a hybrid may be a gain of the film's that r²SCAN lacks. The remaining tests were of single hops in such films. At the full cutoff and with opposite finite differences, 12 hops' r²SCAN prefactors moved by 0.08 of a decade (root mean square; 20%), but the harmonic approximation itself wasn't tested. At the same structures, 31 r²SCAN barriers differed in VASP by 0.05 eV (root mean square; 6%). Against the RPA at the same structures, 36 barriers of defects with H were on average 12% lower in r²SCAN, and 7 to 8% in HSE06 and DD-PBE0, while HISS's scattered by 12%. For 24 of bare vacancies, the root mean square difference was 5% in HSE06 and DD-PBE0, 10% in r²SCAN and 14% in HISS."}, "lab_check": {"sites": "We found no measured thermodynamic level or formation energy of this defect in an amorphous film, so those and their trends with composition are unchecked. In crystalline ZnO, each method makes the vacancy deep, with no stable +1 charge, as is observed. Its filled level's depth there was 32% (1.0 eV) less than its absorption peak's energy in HSE06, which misses our bar of 0.8 eV, and 9 to 11% less in DD-PBE0 and HISS. With no bar set, 53 neutral vacancies' filled levels in amorphous InGaZnO₄ were compared with the mean optical depths of states in two sorts of transistor, which were put down to vacancies only by comparison with DFT. On average HSE06's were 17 and 31% too shallow, DD-PBE0's 36 and 13% too deep, and HISS's within 15%. HSE06's gap of amorphous InGaZnO₄ is 21% under measured ones, and DD-PBE0's and HISS's are 8 to 9% over.", "diffusion": "We found no measured barrier or rate that is known to be this defect's, so these values are unchecked. Models of films' anneals and transistors' drift that were built on like calculations have missed their tests against measurements."}, "density_g/cm³": 5.48, "cells": 8, "the level (+2/0) between a cell's lowest forms, from the conduction edge, in eV": {"cells": 8, "mean": {"r²SCAN": 0.11, "HSE06": -0.12, "DD-PBE0": -0.57, "HISS": -0.37, "HSE06, relaxed": -0.15}, "standard_deviation": {"r²SCAN": 0.18, "HSE06": 0.2, "DD-PBE0": 0.2, "HISS": 0.2, "HSE06, relaxed": 0.2}, "least": {"r²SCAN": -0.25, "HSE06": -0.49, "DD-PBE0": -0.95, "HISS": -0.75, "HSE06, relaxed": -0.52}, "most": {"r²SCAN": 0.28, "HSE06": 0.1, "DD-PBE0": -0.34, "HISS": -0.11, "HSE06, relaxed": 0.08}}, "a cell's lowest formation energy at charge +2, with the Fermi level at the conduction edge, in eV": {"cells": 8, "mean": {"r²SCAN": 2.54, "HSE06": 2.79, "DD-PBE0": 3.77, "HISS": 3.71, "HSE06, relaxed": 2.84}, "standard_deviation": {"r²SCAN": 0.2, "HSE06": 0.25, "DD-PBE0": 0.26, "HISS": 0.28, "HSE06, relaxed": 0.26}, "least": {"r²SCAN": 2.3, "HSE06": 2.54, "DD-PBE0": 3.5, "HISS": 3.33, "HSE06, relaxed": 2.59}, "most": {"r²SCAN": 2.99, "HSE06": 3.31, "DD-PBE0": 4.31, "HISS": 4.25, "HSE06, relaxed": 3.37}}, "a cell's lowest formation energy at charge 0, with the Fermi level at the conduction edge, in eV": {"cells": 8, "mean": {"r²SCAN": 2.77, "HSE06": 2.55, "DD-PBE0": 2.64, "HISS": 2.98, "HSE06, relaxed": 2.54}, "standard_deviation": {"r²SCAN": 0.21, "HSE06": 0.23, "DD-PBE0": 0.23, "HISS": 0.28, "HSE06, relaxed": 0.23}, "least": {"r²SCAN": 2.48, "HSE06": 2.27, "DD-PBE0": 2.32, "HISS": 2.48, "HSE06, relaxed": 2.26}, "most": {"r²SCAN": 3.05, "HSE06": 2.86, "DD-PBE0": 2.94, "HISS": 3.29, "HSE06, relaxed": 2.85}}, "the long-range barrier at charge +2, in eV": {"cells": 8, "mean": {"r²SCAN": 1.52, "HSE06": 1.6, "DD-PBE0": 1.65, "HISS": 1.77, "HSE06, relaxed": 1.61}, "standard_deviation": {"r²SCAN": 0.2, "HSE06": 0.2, "DD-PBE0": 0.2, "HISS": 0.25, "HSE06, relaxed": 0.2}, "least": {"r²SCAN": 1.26, "HSE06": 1.3, "DD-PBE0": 1.34, "HISS": 1.37, "HSE06, relaxed": 1.32}, "most": {"r²SCAN": 1.87, "HSE06": 1.95, "DD-PBE0": 2.02, "HISS": 2.15, "HSE06, relaxed": 1.95}}, "D's activation energy from 100 to 400 °C, in eV": {"cells": 8, "mean": {"r²SCAN": 1.49, "HSE06": 1.56, "DD-PBE0": 1.62, "HISS": 1.76, "HSE06, relaxed": 1.57}, "standard_deviation": {"r²SCAN": 0.23, "HSE06": 0.22, "DD-PBE0": 0.23, "HISS": 0.27, "HSE06, relaxed": 0.22}, "least": {"r²SCAN": 1.23, "HSE06": 1.25, "DD-PBE0": 1.28, "HISS": 1.34, "HSE06, relaxed": 1.27}, "most": {"r²SCAN": 1.88, "HSE06": 1.96, "DD-PBE0": 2.06, "HISS": 2.2, "HSE06, relaxed": 1.97}}, "the formation energy at charge +2 at the top of the lowest way of hops across a cell, with the Fermi level at the conduction edge, in eV": {"cells": 8, "mean": {"r²SCAN": 4.06, "HSE06": 4.39, "DD-PBE0": 5.43, "HISS": 5.48, "HSE06, relaxed": 4.45}, "standard_deviation": {"r²SCAN": 0.16, "HSE06": 0.18, "DD-PBE0": 0.18, "HISS": 0.18, "HSE06, relaxed": 0.18}, "least": {"r²SCAN": 3.81, "HSE06": 4.11, "DD-PBE0": 5.18, "HISS": 5.23, "HSE06, relaxed": 4.17}, "most": {"r²SCAN": 4.25, "HSE06": 4.68, "DD-PBE0": 5.74, "HISS": 5.72}}, "log10 of D, in cm²/s, at 100 °C": {"cells": 8, "mean": {"r²SCAN": -21.8, "HSE06": -22.5, "DD-PBE0": -23.2, "HISS": -24.9, "HSE06, relaxed": -22.6}, "standard_deviation": {"r²SCAN": 3.0, "HSE06": 3.0, "DD-PBE0": 3.1, "HISS": 3.6, "HSE06, relaxed": 2.9}}, "log10 of D, in cm²/s, at 200 °C": {"cells": 8, "mean": {"HSE06": -18.1, "DD-PBE0": -18.5, "HISS": -19.9, "HSE06, relaxed": -18.1}, "standard_deviation": {"r²SCAN": 2.4, "HSE06": 2.4, "DD-PBE0": 2.5, "HISS": 2.9, "HSE06, relaxed": 2.3}}, "log10 of D, in cm²/s, at 300 °C": {"cells": 8, "mean": {"r²SCAN": -14.7, "HSE06": -15.2, "DD-PBE0": -15.5, "HISS": -16.6, "HSE06, relaxed": -15.1}, "standard_deviation": {"r²SCAN": 2.0, "HSE06": 2.0, "DD-PBE0": 2.1, "HISS": 2.4, "HSE06, relaxed": 1.9}}, "log10 of D, in cm²/s, at 400 °C": {"cells": 8, "mean": {"r²SCAN": -12.8, "HSE06": -13.1, "DD-PBE0": -13.4, "HISS": -14.3, "HSE06, relaxed": -13.1}, "standard_deviation": {"r²SCAN": 1.7, "HSE06": 1.7, "DD-PBE0": 1.8, "HISS": 2.0, "HSE06, relaxed": 1.7}}, "log10 of D at the edge, in cm²/s, at 100 °C": {"cells": 8, "mean": {"r²SCAN": -22.6, "HSE06": -26.4, "DD-PBE0": -38.3, "HISS": -34.7, "HSE06, relaxed": -27.0}, "standard_deviation": {"r²SCAN": 2.7, "HSE06": 3.2, "DD-PBE0": 4.2, "HISS": 4.7, "HSE06, relaxed": 3.5}}, "log10 of D at the edge, in cm²/s, at 200 °C": {"cells": 8, "mean": {"r²SCAN": -18.1, "HSE06": -21.0, "DD-PBE0": -30.3, "HISS": -27.5, "HSE06, relaxed": -21.5}, "standard_deviation": {"r²SCAN": 2.2, "HSE06": 2.5, "DD-PBE0": 3.4, "HISS": 3.7, "HSE06, relaxed": 2.7}}, "log10 of D at the edge, in cm²/s, at 300 °C": {"cells": 8, "mean": {"r²SCAN": -15.2}, "standard_deviation": {"r²SCAN": 1.8, "HSE06": 2.0, "DD-PBE0": 2.8, "HISS": 3.1, "HSE06, relaxed": 2.2}}, "log10 of D at the edge, in cm²/s, at 400 °C": {"cells": 8, "mean": {"r²SCAN": -13.2, "HSE06": -15.1, "DD-PBE0": -21.5, "HISS": -19.5, "HSE06, relaxed": -15.4}, "standard_deviation": {"r²SCAN": 1.5, "HSE06": 1.7, "DD-PBE0": 2.4, "HISS": 2.6, "HSE06, relaxed": 1.8}}, "r²SCAN's_energy_at_charge_+2_after_a_plain_relaxation,_over_its_cell's_mean,_by_the_metals_about_the_O_eV": {"In2Zn2": "-0.39, with a standard deviation of 0.60 over 11 sites", "InZn3": "-0.37, with a standard deviation of 0.39 over 15 sites", "Ga3Zn": "-0.35, with a standard deviation of 0.66 over 15 sites", "InZn2": "-0.33, with a standard deviation of 0.59 over 11 sites", "In2Ga2": "-0.22, with a standard deviation of 0.98 over 10 sites", "In2Zn": "-0.22, with a standard deviation of 0.61 over 9 sites", "GaZn3": "-0.21, with a standard deviation of 0.81 over 24 sites", "InGa2Zn": "-0.19, with a standard deviation of 0.91 over 37 sites", "Ga2Zn2": "-0.17, with a standard deviation of 0.81 over 33 sites", "In2GaZn": "-0.15, with a standard deviation of 0.49 over 21 sites", "In2Ga": "-0.11, with a standard deviation of 0.70 over 38 sites", "GaZn2": "-0.03, with a standard deviation of 0.67 over 42 sites", "InGaZn": "0.00, with a standard deviation of 0.69 over 88 sites", "InGaZn2": "0.04, with a standard deviation of 0.75 over 58 sites", "InGa2": "0.12, with a standard deviation of 0.79 over 96 sites", "Ga2Zn": "0.18, with a standard deviation of 0.84 over 183 sites", "Ga3": "0.23, with a standard deviation of 0.91 over 53 sites"}}